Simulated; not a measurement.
{"material": "amorphous P₂Ti₂O₉ on 4H-SiC", "family": "amorphous insulators on GaN and silicon carbide", "design": {"channel": "4H-SiC", "host": "P", "guest": "Ti", "share": 0.5, "nitrogen": 0}, "what": "band alignment of amorphous P₂Ti₂O₉ on 4H-SiC(0001)", "method": "The line-up is the mean of 10 stacks in r²SCAN, and the insulator's edges are the median of 6 vibrating cells in dielectric-dependent PBE0. All were quenched with the learned potential PET-MAD. The channel's edges are HSE06's, with spin–orbit coupling. The code is our DFT code, but for the channel's lattice and spin–orbit shift and the permittivity, which are VASP's. The interfaces are abrupt, with no interlayer. A stack has a gap if r²SCAN gives it over 0.3 eV at its one k-point. The others are averaged in, and the barriers are unsound if they are the majority. The optical permittivity is from r²SCAN in VASP.", "check_against_measurements": {"summary": "Barriers for holes were compared with 18 photoemission values from three groups, mostly of simple oxides on GaN. A change of insulator within one group's values was 0.63 eV off, against 1.03 eV for predicting no change, but among the metal oxides alone it was hardly better than predicting no change. Barriers for electrons failed the same check (1.6 eV off, no better than no change), and oxynitrides, the interface's own dipole and the other properties are unchecked.", "properties": {"barrier for holes": {"bar": "missed, with an error in a change of 0.63 eV, where 0.5 was allowed and predicting no change gives 1.03", "least_change_taken_as_resolved": "0.65 eV"}}, "failed": {"barrier for electrons": "an error in a change of 1.63 eV, against a bar of 0.50 and 1.60 for predicting no change"}}, "known_limit": "Against 12 measured cases on GaN and SiC, ten of this method's conduction edges were within about 0.8 eV, as often high as low. MgO's was about 3 eV too low, and that of an oxide of Al and Ti 1.5 eV too high. So a change in the barrier for electrons between insulators was no better than predicting none.", "caveats": ["By our own rule, a cell is partly crystallised if its cations' strongest Bragg peak is over half a perfect crystal's. Glassy ones have 0.15 to 0.4 of it, and some lie between.", "The hybrid's gaps of these glasses can miss those of real films by about 2 eV either way. Silica's is 9.9 eV against a measured 8.9 (Afanas'ev and Stesmans, 2000), and MgO's barriers on GaN are 2.3 eV for holes and 0.1 for electrons, against a measured 1.2 and 2.8 (Supardan and colleagues, 2019)."], "percent_of_stacks_with_a_gap": 90.0, "channel_gap_ev": 3.137, "values": {"electron_barrier_ev": 0.989, "hole_barrier_ev": 1.902, "insulator_gap_ev": 6.029, "density_g_cm3": 2.395, "optical_permittivity": 2.938}, "standard_errors_of_sampling": {"electron_barrier_ev": 0.219, "hole_barrier_ev": 0.195, "insulator_gap_ev": 0.222, "density_g_cm3": 0.058, "optical_permittivity": 0.079}, "partly_crystallised_but_counted_with_the_rest": {"stacks": "0 of 10", "cells_of_the_glass": "0 of 6"}, "definitions": "The barrier for holes is the channel's valence edge less the insulator's, and that for electrons is the insulator's conduction edge less the channel's. By our own rule, the glass's valence edge passes over one filled level for every 20 anions, which in oxides usually puts it 0.2 to 0.7 eV under the highest, and with nitrogen can put it further. Its conduction edge passes over up to as many empty levels that are spread over fewer than ten atoms.", "run_times": ["r²SCAN and HSE06 on the channel's crystal in our DFT code (8 atoms): 8 s on 16 vCPUs (Intel Xeon).", "melt, quench and vibrations of the glass with PET-MAD, 6 runs (104 atoms): 1,196 to 1,385 s each on 4 vCPUs (Intel Xeon).", "r²SCAN relaxation of the glass in our DFT code, 6 runs (104 atoms): 151 to 1,055 s each on 16 vCPUs (AMD EPYC, Intel Xeon).", "levels of the glass in our DFT code, once with HSE06 and twice with dielectric-dependent PBE0, 6 runs (104 atoms): 420 to 605 s each on 16 vCPUs (AMD EPYC, Intel Xeon).", "melt and quench of the insulator on the channel with PET-MAD, 10 runs (284 atoms): 857 to 1,917 s each on 16 vCPUs (AMD EPYC, Intel Xeon).", "r²SCAN relaxation of the stack in our DFT code, 10 runs (380 atoms): 222 to 725 s each on 16 vCPUs (AMD EPYC, Intel Xeon)."]}